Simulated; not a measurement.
{"formula": "LaB2C2", "space_group": "P4/mbm", "property": "surface energy and work function", "of": {"face": "(1 0 0)", "terminations": ["La, with B at 0.74 Å beneath it as cut", "B, with C at 0.12 Å beneath it as cut"]}, "method": {"name": "r²SCAN on a slab", "program": "dft", "known_error": "In our r²SCAN tests, work functions were 0.2 eV too low on average and up to 0.7 (37 faces of 16 crystals), and five elements' mean surface energies within 21% of measurement; compounds' are untested."}, "notes": ["Those differ slightly, which adds to the error of any difference between the runs, and can by itself fail a check.", "The surface stress is rough: in our test on one face of a metal, it went from 0.8 to 1.9 N/m with the mesh and the thickness.", "The cut breaks 18.6 La–B (2.89 Å), 18.6 La–C (2.84 Å), 9.3 B–C (1.62 Å) and 4.6 B–B (2.10 Å) bonds per nm², for the two new faces together.", "The slab's two sides differ, so its energy and stress are their means, and any pair of numbers is in the order of the terminations.", "The slab is bare and stoichiometric. A learned potential (PET-OMat) chose its cut and starting positions, from which r²SCAN relaxed it, with its middle held. A reconstruction may have been missed, and no other thickness was tried."], "values": {"mean_surface_energy_J_per_m2": 2.14, "work_function_eV": [2.13, 5.72], "mean_tensile_surface_stress_averaged_over_directions_N_per_m": 0.1, "outer_atoms_move_out_from_slab_middle_A": [{"La": -0.14}, {"B": -0.27}]}, "structure": {"cell": {"a": 5.39, "c": 4}, "sites": [["La", "2a", 0, 0, 0], ["B", "4h", 0.1379, 0.6379, 0.5], ["C", "4h", 0.339, 0.839, 0.5]], "relaxed_in": "r²SCAN", "starting_structure": "a measured one from the Crystallography Open Database", "slab": {"atoms": 30, "thickness_A": 16.2, "surface_cell": {"a": 4.0, "b": 5.39, "gamma": 90.0}}}, "ground_state": {"method": "r²SCAN", "program": "dft", "energy_above_hull_meV_per_atom": 0, "magnetic_order": "none"}, "notes_on_the_results": {"notes": ["Another cut of this face gives 1.91 J/m²."]}, "run_times": {"this_property": ["The learned potential PET-OMat, first guess at the structure, which DFT may not use (10 atoms): 8 s on 4 vCPUs (Intel Xeon).", "The learned potential PET-OMat, screening and relaxations of candidate slabs, 3 runs (at most 112 atoms): from 2.0 min (1 face) to 7.8 min (12 faces) on 16 vCPUs (AMD EPYC), summing to 12 min.", "r²SCAN relaxation in a fixed cell, 6 runs (cell with vacuum): from 17 s (30 atoms, 49 k-points, 5 steps) to 95 s (80 atoms, 21 k-points, 7 steps) on 16 vCPUs (AMD EPYC), summing to 5.7 min.", "r²SCAN single point, 10 runs: from 8 s (10 atoms, 2,057 k-points) to 1.8 min (80 atoms, 55 k-points, cell with vacuum) on 16 vCPUs (AMD EPYC), summing to 6.8 min.", "r²SCAN single point (30 atoms, 121 k-points, cell with vacuum): 40 s on 16 vCPUs (AMD EPYC).", "Together these used 6.8 vCPU-hours.", "These runs were for 6 cuts of its faces together."]}}